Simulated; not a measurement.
{"formula": "CsCu2AtCl2", "space_group": "P2_1/m", "property": "spin–orbit splittings at the band edges", "method": {"name": "r²SCAN with spin–orbit coupling", "program": "dft", "known_error": "In our tests on 11 semiconductors with no atom heavier than tellurium, r²SCAN's split-off energies were typically 5% under the measured ones (in Carrier and Wei, arXiv:cond-mat/0403409), while its gaps are usually too narrow, and its spin splittings have had only one test against measurement (Sakano et al., arXiv:1205.3005)."}, "notes": ["The bands, and so the gap, were made self-consistent with spin–orbit coupling, with no atom moved.", "The crystal has an inversion, which with time reversal keeps every level twofold, so no band's spins are split.", "The remaining notes are on the crystal's structure and ground state.", "Nearly all the compounds of At from which the hull is built are copies of like elements' compounds, so a missing competing phase is likelier than usual.", "Spin–orbit coupling, left out unless a result names it, is strong in At. In our r²SCAN tests it raised four astatides' formation energies by 0.2 eV per At atom, lowered KAtF₄'s by as much, and narrowed the astatides' gaps by up to 0.9 eV.", "r²SCAN+rVV10 puts Cu's and Ag's filled d levels too high, so such a compound's gap is typically 1 to 2 eV too narrow, and can close.", "With spin–orbit coupling a gap in r²SCAN+rVV10 is usually too narrow, so it needn't be nearer the real one than the gap without."], "structure": {"cell": {"a": 7.365, "b": 5.473, "c": 8.98, "beta": 111.35}, "sites": [["Cs", "2e", 0.1748, 0.25, 0.3802], ["Cu", "4f", 0.3903, 0.5072, 0.8571], ["At", "2e", 0.7302, 0.25, 0.924], ["Cl", "2e", 0.1173, 0.25, 0.7431], ["Cl", "2e", 0.6382, 0.25, 0.3676]], "relaxed_in": "r²SCAN+rVV10", "starting_structure": "a guess, made by putting other elements into another crystal's structure, with its cell estimated from like compounds, by learned potentials and a fit to DFT's volumes"}, "values": {"r²SCAN_gap_without_the_coupling_eV": 2.07, "r²SCAN_gap_with_the_coupling_eV": 1.84, "valence_top_at": "Γ", "conduction_bottom_at": "Γ", "valence_spin_splitting_meV": 0, "valence_spin_splitting_coefficient_α_eV_Å": 0, "conduction_spin_splitting_meV": 0, "conduction_spin_splitting_coefficient_α_eV_Å": 0}, "ground_state": {"method": "r²SCAN+rVV10", "program": "dft", "energy_above_hull_meV_per_atom": 0, "magnetic_order": "none"}, "notes_on_the_results": {"notes": ["Without the coupling, the valence edge at Γ has three levels within 302 meV. With it, the second pair of levels there lies 262 meV lower than the first, and the third 462 meV lower. The closest fit to one threefold level has a split-off energy of 288 meV, with the reverse of the coupling's sign in p orbitals. That doesn't count as a value, since levels so far apart may be unrelated, and fit by chance.", "Without the coupling, the conduction edge isn't a threefold level that lies clear of the other bands, so it gets no split-off energy."]}, "run_times": {"this_property": ["r²SCAN single point, 2 runs (12 atoms): 22 s (36 k-points) and 69 s (120 k-points) on 4 vCPUs (Intel Xeon).", "r²SCAN single point with band energies (12 atoms, 36 k-points, bands at 88 k-points): 18 s on 16 vCPUs (Intel Xeon).", "r²SCAN single point with band energies (12 atoms, 36 k-points, bands at 11 k-points): 35 s on 4 vCPUs (Intel Xeon).", "r²SCAN+SOC single point with band energies (12 atoms, 36 k-points, with a search for the band edges over many further k-points): 7.4 min on 16 vCPUs (Intel Xeon).", "Together these used 2.2 vCPU-hours."]}}